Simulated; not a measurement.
{"step": "SiBrCH3* → SiCH3* + Br*", "face": "HfSi(210)", "about": "Part of a network of reactions for the thermal atomic layer deposition of HfSi on itself. The slab was cut from the crystal at rev-vdW-DF2's lattice (a = 6.878, b = 3.778, c = 5.234 Å), and is 6.0 Å thick, with its lowest 42% of atoms held and Si outermost. In rev-vdW-DF2 it had the lowest surface energy of 39 endings of 9 low-index faces that aren't polar, each in its smallest cell, at chemical potentials midway between those of the film's equilibria with its two neighbouring solids. In rev-vdW-DF2's tests of this slab with Cl, CO and an adatom, a finer k-mesh than the energies' moved an energy of adsorption by up to 0.004 eV (0.2%), a wider cell (where the site was the same) by 0.009 eV (0.5%), and more held layers by 0.07 eV (4.1%), where the percentages are of those energies' mean size.", "method": "Plane-wave PAW DFT in our DFT code. rev-vdW-DF2 made the structures and vibrations, from starts that learned potentials proposed, and r²SCAN+rVV10, optB88-vdW and RPBE are single points on those structures. optB88-vdW is close kin to rev-vdW-DF2, so their agreement shows little, and RPBE has no dispersion, so it binds large fragments too weakly. A star marks what is adsorbed. Each fragment is alone in its cell on a clean face, where a film that grows is crowded and rough. Energies are electronic, with no zero-point energy unless they say so. The slab is Hf24Si24, with its lowest 20 atoms held, in a cell of 1.07 nm² by 22.5 Å, with a dipole correction. Its k-mesh is 2×2 shifted for structures and 3×3 for energies, which are extrapolated from a Gaussian smearing of 0.2 eV. Each energy had a search for lower electronic states. rev-vdW-DF2's also tested for a magnet, and the other methods have spin only where it found one. Wavenumbers are with the slab held still, so by the reduced mass the stretch of a bond to one of its atoms is too low, by up to about half where that atom is much the lighter. Reactants and products are each at their lowest found, and apart, from runs that aren't among those timed here. Atoms count as bonded within 1.22 times the sum of their covalent radii plus 0.1 Å, and hollows of different stacking aren't told apart.", "search": "The learned potential PET-MAD began 18 scans and 40 guesses with the bonds half made, and refined the lowest, which it also tried at 24 other places. Another learned potential climbed from 32 copies of the lowest tops. DFT tried 4 of the lowest paths, and a lower one may exist. Moves between sites and conformers are taken to be faster than the step. One calculator jumped between all these structures, which is the likely cause of any warning on its trajectory's energy.", "known_errors": ["Against 15 barriers of small molecules on Ru, Rh, Ir and NiAl, derived from measurements (three are those of functionals that match molecular beams, one of them RPBE), the mean absolute error was 0.41 eV (46% of the mean size) in rev-vdW-DF2, 0.50 (55%) in r²SCAN+rVV10, 0.35 (39%) in optB88-vdW and 0.16 (18%) in RPBE. On average rev-vdW-DF2 put the 7 from the gas 0.56 eV (77%) too low, the 5 splittings on the surface 0.29 eV (31%) too low and the 3 recombinations 0.28 eV (22%) too high. In rev-vdW-DF2, 29 differences between them of over 0.2 eV (0.87 on average) were 58% off, and 86% had the right sign. So rev-vdW-DF2 missed our pass mark (0.2 eV and 25%, with differences under 50% off and 85% right in sign). RPBE met it. Trends between faces are barely tested. No measured case had a halogen, a precursor or a large ligand, or was on Mo or a silicide.", "A random 162 steps were searched again on PET-MAD alone, about three times as hard and from another seed. In rev-vdW-DF2 its top was over 0.1 eV lower (about 14% of a typical barrier) in 24, and that much higher in 11. Only 10 of the lower ones were converged saddles that lead to the products, and those were at most 0.5 eV lower.", "As a test of the program alone, VASP made r²SCAN+rVV10 single points on the same structures for 1099 steps of smaller fragments without spin. Its barriers differed from our DFT code's by a mean 0.004 eV (0.6% of their mean size), and by at most 0.03."], "outcome": "On the lowest proposed path DFT couldn't converge this step's saddle, so the barrier is only an estimate, which may be too high or too low. The top is no stationary point: DFT relaxed it with its reacting coordinates held where PET-MAD's path was highest, and with springs on any other bond within the adsorbate that was about to part. ", "reaction_energy_eV": {"rev-vdW-DF2": 0.14, "r²SCAN+rVV10": 0.13, "optB88-vdW": 0.16, "RPBE": 0.12, "range": "0.04 eV, 29% of their mean size (0.03 eV without RPBE)", "signs": "agree"}, "in_rev-vdW-DF2": {"apart": {"SiBrCH3*": "Si to 2 Hf and 1 Si; Br to 1 Hf", "Br*": "Br to 1 Hf", "SiCH3*": "Si to 3 Hf and 1 Si"}, "at_the_top": {"bonds_to_the_slab_Å": {"Si5–Si(s)": [2.39], "Si5–Hf(s)": [2.54, 3.35], "Br6–Hf(s)": [2.6]}, "own_bonds_Å": {"C1–H2": 1.1, "C1–H3": 1.1, "C1–H4": 1.1, "C1–Si5": 1.89}, "bader_charge_e": -0.6, "bader_charges_e": {"C1": -0.71, "H2": 0.03, "H3": 0.03, "H4": 0.04, "Si5": 0.59, "Br6": -0.59}, "work_function_eV": {"clean": 4.4, "with_it": 4.37}, "d_band_centre_of_the_bonded_atoms_when_clean_eV": 1.42, "largest_move_of_a_slab_atom_Å": 0.27, "wavenumbers_cm-1": "36i 47 53 91 125 153 172 217 254 678 730 756 1211 1387 1398 2939 3013 3047", "structure_Å": "C1 0.00 0.00 3.12; H2 0.97 0.52 3.03; H3 -0.65 0.59 3.78; H4 0.17 -0.99 3.57; Si5 -0.79 -0.15 1.41; Br6 -2.36 -2.55 2.43; Hf(s) -1.65 0.56 -0.87; Hf(s) -2.28 -2.70 -0.17; Si(s) 0.30 -1.74 0.00"}}, "notes": ["In rev-vdW-DF2, r²SCAN+rVV10, optB88-vdW, RPBE the top lies below the reactants or the products, so the barrier is only the rise to the higher of those."], "run_times": ["a search for a fragment's poses with the learned potential PET-MAD (54 atoms): 382 s on 16 vCPUs (AMD EPYC).", "a search for a step's saddles with the learned potential PET-MAD (54 atoms): 433 s on 16 vCPUs (Intel Xeon).", "rev-vdW-DF2 search for a saddle and its ends in our DFT code, with the learned potential PET-MAD choosing the steps, 2 runs (54 atoms): 98 to 1,382 s each on 16 vCPUs (AMD EPYC).", "rev-vdW-DF2 relaxation of a slab in our DFT code (48 atoms): 69 s on 16 vCPUs (Intel Xeon).", "rev-vdW-DF2 single point on a slab in our DFT code, with a search for lower electronic states, 3 runs (48 to 54 atoms): 25 to 283 s each on 16 vCPUs (Intel Xeon).", "r²SCAN+rVV10 single point on a slab in our DFT code, with a search for lower electronic states, 2 runs (48 to 54 atoms): 90 to 197 s each on 16 vCPUs (AMD EPYC, Intel Xeon).", "optB88-vdW single point on a slab in our DFT code, with a search for lower electronic states, 2 runs (48 to 54 atoms): 50 to 75 s each on 16 vCPUs (AMD EPYC, Intel Xeon).", "RPBE single point on a slab in our DFT code, with a search for lower electronic states, 2 runs (48 to 54 atoms): 24 to 30 s each on 16 vCPUs (AMD EPYC).", "searches for saddles and their ends with a learned potential, and not DFT (54 atoms): 11 s on one shared H100.", "rev-vdW-DF2 force constants of an adsorbate by finite differences in our DFT code (54 atoms): 337 s on 16 vCPUs (AMD EPYC)."]}